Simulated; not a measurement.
{"formula": "HfSnO4", "space_group": "I-4m2", "property": "lattice thermal conductivity", "of": {"temperature_K": 600}, "method": {"name": "the phonons' Boltzmann equation with three-phonon, four-phonon and isotope scattering, and wave-like tunnelling between branches, on forces from r²SCAN", "program": "The DFT code, phono3py 4.13 and FourPhonon 1.3, with our own scripts for the force constants", "known_error": "In our test of r²SCAN near 300 K on 44 crystals that are bonded in three dimensions, it lay typically 13% above single crystals' measured values and 50% above polycrystals', and one in ten was off by a factor of 2."}, "notes": ["The crystal is taken as perfectly ordered, and any mixing of its elements on one kind of site, as in a solid solution, would usually lower the conductivity, and greatly if their masses differ widely.", "The conductivity is a mean over directions, for the perfect lattice as it is at 0 K, whether or not that survives to this temperature.", "The force constants were fitted to the forces in 156 randomly displaced supercells, with Born charges found by perturbation theory with r²SCAN.", "The strongest bonds set the cubic forces' share, which says little of a loosely held atom.", "The carriers' medians are weighted by the heat that each mode carries, and that of the free path needn't be the product of the other two. These medians follow whichever modes still carry the heat, so more scattering can raise them.", "The carriers' speed along a direction is only its part that way, and the figures that name no direction are of the mean.", "Branches are counted from the lowest at each wavevector.", "The phonons' mesh has 2,250 wavevectors, and a listed mode's share of the heat is that of all its equivalent wavevectors together. The modes nearest Γ also stand for the longer waves that the mesh misses, so their shares, and those of the lowest frequencies, depend on the mesh.", "Tunnelling between branches is in the conductivity, and is left out of the shares of the heat and of the medians.", "The grains' walls are taken to scatter every phonon. The values by axis within one grain have the bulk crystal's tunnelling.", "An element's sites are numbered in the order in which the structure lists them.", "Wavevectors q are in the reciprocal axes of the conventional cell.", "The values leave out spin–orbit coupling.", "The remaining notes are on the crystal's structure and ground state.", "The gap in r²SCAN is typically 20 to 30% too narrow, by our tests."], "structure": {"cell": {"a": 3.962, "c": 10.615}, "sites": [["Hf", "2a", 0, 0, 0], ["Sn", "2c", 0, 0.5, 0.25], ["O", "4e", 0, 0, 0.202], ["O", "4f", 0, 0.5, 0.0521]], "relaxed_in": "r²SCAN", "starting_structure": "a calculated one from the Alexandria database"}, "values": {"conductivity_W_per_m_K": 9.4, "conductivity_by_axis_W_per_m_K": {"a": 11, "b": 11, "c": 5.6}, "isotopically_pure_conductivity_W_per_m_K": 9.4, "conductivity_in_100_nm_grains_W_per_m_K": 7.1, "conductivity_by_axis_within_one_100_nm_grain_W_per_m_K": {"a": 8.7, "b": 8.7, "c": 3.8}, "frequency_below_which_heat_is_carried_in_100_nm_grains_cm-1": {"50%": 94, "90%": 292}, "percent_of_heat_by_the_lowest_three_branches_in_100_nm_grains": 69, "lattice_thermal_diffusivity_mm2_per_s": 3.4, "isochoric_heat_capacity_MJ_per_m3_K": 2.75, "heat_carriers": {"median_free_path_nm": 21, "median_speed_km_per_s": 2.9, "median_lifetime_ps": 6.5, "percent_of_heat_capacity_that_carries_half_the_heat": 3.0}, "heat_carriers_along_the_best_direction": {"median_speed_km_per_s": 2.3, "median_lifetime_ps": 6.2, "percent_of_heat_capacity_that_carries_half_the_heat": 2.0}, "heat_carriers_along_the_worst_direction": {"median_speed_km_per_s": 2.0, "median_lifetime_ps": 11, "percent_of_heat_capacity_that_carries_half_the_heat": 0.49}, "frequency_below_which_heat_is_carried_cm-1": {"50%": 78, "90%": 245}, "percent_of_heat_by_frequency_cm-1": {"0 to 50": 28, "50 to 100": 36, "100 to 150": 14, "150 to 200": 8, "200 to 250": 6, "250 to 300": 3, "300 to 350": 1, "350 to 400": 0, "400 to 450": 2, "over 450": 4}, "percent_of_heat_by_branch": {"1": 32, "2": 25, "3": 18, "4": 4, "5": 4, "6": 3, "7 to 18": 12}, "modes_that_carry_the_most_heat": [{"branch": 2, "at": "q = (1/15, 0, 0)", "equivalent_wavevectors": 4, "frequency_cm-1": 13, "speed_km_per_s": 2.3, "lifetime_ps": 250, "percent_of_heat": 2.2}, {"branch": 3, "at": "q = (0, 0, 1/5)", "equivalent_wavevectors": 2, "frequency_cm-1": 36, "speed_km_per_s": 5.7, "lifetime_ps": 59, "percent_of_heat": 1.9}, {"branch": 1, "at": "q = (1/15, 0, 1/5)", "equivalent_wavevectors": 8, "frequency_cm-1": 19, "speed_km_per_s": 2.3, "lifetime_ps": 98, "percent_of_heat": 1.6}, {"branch": 1, "at": "q = (1/15, 0, 0)", "equivalent_wavevectors": 4, "frequency_cm-1": 12, "speed_km_per_s": 2.4, "lifetime_ps": 150, "percent_of_heat": 1.4}, {"branch": 3, "at": "q = (1/15, 0, 1/5)", "equivalent_wavevectors": 8, "frequency_cm-1": 48, "speed_km_per_s": 5.7, "lifetime_ps": 14, "percent_of_heat": 1.4}, {"branch": 2, "at": "q = (1/15, 0, 1/5)", "equivalent_wavevectors": 8, "frequency_cm-1": 26, "speed_km_per_s": 3.1, "lifetime_ps": 43, "percent_of_heat": 1.3}, {"branch": 3, "at": "q = (1/15, 0, 0)", "equivalent_wavevectors": 4, "frequency_cm-1": 38, "speed_km_per_s": 6.6, "lifetime_ps": 15, "percent_of_heat": 1.1}, {"branch": 1, "at": "q = (1/15, 1/15, 1/5)", "equivalent_wavevectors": 8, "frequency_cm-1": 27, "speed_km_per_s": 2.8, "lifetime_ps": 44, "percent_of_heat": 0.9}], "heat_capacity_weighted_anharmonic_linewidth_percent_of_frequency": 2.6, "cubic_forces_at_classical_thermal_displacements_percent_of_harmonic": 19, "four_phonon_percent_of_heat_carrying_phonons_scattering": 10, "tunnelling_percent_of_conductivity": 4}, "ground_state": {"method": "r²SCAN", "program": "dft", "energy_above_hull_meV_per_atom": 75, "magnetic_order": "none"}, "notes_on_the_results": {"notes": ["The conductivity would be 12% higher without four-phonon scattering, and unchanged in the relaxation-time approximation.", "Our own correction for the longest sound waves, which phono3py's mesh samples poorly, gives 7% of the conductivity.", "Tunnelling isn't calculated again for the mean values without four-phonon scattering, with one isotope of each element and in grains, but is held at 0.37 W/(m K).", "By the fitted force constants, the lowest optical mode at Γ is 131 cm⁻¹, moving the atoms mostly perpendicular to c, with 47% of its kinetic energy on Sn, 38% on Hf and 15% on O (11% on O1); and the lowest mode of the waves that double the cell, at the zone-boundary point q = (0, 0, 1), is 40 cm⁻¹, moving the atoms mostly perpendicular to c, with 52% of its kinetic energy on Hf, 32% on Sn and 16% on O. Under 40 cm⁻¹ the fit can be off by tens of cm⁻¹, and can hide a weak instability.", "A separate calculation of its harmonic spectrum, by frozen waves, found no imaginary mode at its own wavevectors.", "The remaining notes are on the crystal's structure and ground state.", "Another structure of this formula, one from Alexandria in space group I4_1md, lies 26 meV per atom below the crystal."]}, "run_times": {"this_property": ["Drawing of randomly displaced supercells: 1 s on 4 vCPUs (AMD EPYC).", "r²SCAN single point, 160 runs: from 7 s (18 atoms, 12 k-points) to 21 s (30 atoms, 12 k-points) on 4 vCPUs (AMD EPYC), summing to 32 min.", "r²SCAN DFPT permittivity and Born charges with their ground state (6 atoms, 128 k-points, further k-points of its own for the field's response): 11 s on 4 vCPUs (AMD EPYC).", "phono3py and FourPhonon, phonon Boltzmann transport with three-phonon scattering and randomly sampled four-phonon processes, after a fit of force constants to given forces (6 atoms, 2,250 three-phonon q-points): 3.5 min on 16 vCPUs (AMD EPYC).", "Together these used 3.1 vCPU-hours."]}}